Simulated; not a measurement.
{"formula": "La8Pd4O21", "space_group": "P6_3cm", "property": "relaxed structure and formation energy", "method": {"name": "r²SCAN", "program": "dft", "known_error": "On oxides and halides in our tests, it missed measured formation enthalpies by 0.07 eV per atom and volumes by 1% on average. Its competing phases and elements may have used any of our builds. Put on one zero, their energies agreed within 0.13 meV per atom in nine of ten, but about one magnetic run in fifty ended in another state."}, "notes": ["A learned potential took the relaxation's first steps, and DFT finished it. No distortion of lower symmetry was looked for, except any that an order of spins or orbitals brings, so the crystal may be unstable against one.", "The hull is built from a list of measured and predicted phases of these elements, in the same method. Most of those were relaxed by a learned potential and then loosely by DFT, which in a few left the potential's cell as it was.", "In our tests the cohesive energies of 22 transition metals missed by 0.4 eV per atom on average, and a compound carries its elements' errors in proportion.", "The states at the Fermi level are averaged over about 0.1 eV.", "A label such as La1 counts that element's sites, in the structure's order.", "The formation energy is relative to double hcp La, fcc Pd (ferromagnetic in r²SCAN, unlike the real metal; the moments lower that metal by about 10 meV per Pd atom) and O₂ molecules.", "Our list of phases has no other structure of this formula, so none was compared.", "Without a U, r²SCAN can turn an insulating oxide or halide with moments into a metal.", "r²SCAN can give a metal moments that are too large, or that the real one lacks, and can choose the wrong order."], "structure": {"cell": {"a": 9.882, "c": 10.836}, "sites": [["La", "4b", "1/3", "2/3", 0], ["La", "6c", 0.2401, 0, 0.1565], ["La", "6c", 0.3988, 0, 0.7923], ["Pd", "2a", 0, 0, 0.3898], ["Pd", "6c", 0.3565, 0, 0.4851], ["O", "6c", 0.1545, 0, 0.5079], ["O", "6c", 0.1587, 0, 0.7788], ["O", "6c", 0.442, 0, 0.0073], ["O", "12d", 0.1588, 0.4558, 0.3493], ["O", "12d", 0.1638, 0.4373, 0.617]], "relaxed_in": "r²SCAN", "before_relaxation": {"source": "a guess, made by putting other elements into another crystal's structure, and relaxing or resizing it with learned potentials", "space_group": "P6_3cm", "cell": {"a": 9.862, "c": 10.83}, "sites": [["La", "4b", "1/3", "2/3", 0], ["La", "6c", 0.2439, 0, 0.155], ["La", "6c", 0.3993, 0, 0.792], ["Pd", "2a", 0, 0, 0.387], ["Pd", "6c", 0.3559, 0, 0.4813], ["O", "6c", 0.1543, 0, 0.505], ["O", "6c", 0.1573, 0, 0.7762], ["O", "6c", 0.4412, 0, 0.0079], ["O", "12d", 0.1591, 0.4598, 0.3459], ["O", "12d", 0.1633, 0.4362, 0.6144]]}}, "values": {"formation_energy_eV_per_atom": -2.469, "energy_above_hull_meV_per_atom": 10, "cohesive_energy_eV_per_atom": 5.73, "band_gap_eV": 0.0, "states_at_fermi_level_per_eV_per_atom": 0.58, "unenhanced_sommerfeld_coefficient_mJ_per_K2_per_mol_of_atoms": 1.36, "density_g_per_cm3": 6.79, "volume_Å3_per_atom": 13.89, "magnetic_order": "ferromagnetic", "kind_of_order_is_decided_in_this_method": true, "net_moment_μB_per_formula_unit": 2.0, "dimensions_of_bonding": 3, "is_polar": true, "nearest_neighbours_Å": {"Pd–O": 1.98, "La–O": 2.37}, "neighbours": {"La1": "9 O (3 at 2.40, 3 at 2.53 and 3 at 2.91 Å)", "La2": "9 O at 2.45 to 2.83 Å", "La3": "8 O at 2.37 to 2.77 Å [1 more O at 3.47 Å]", "Pd1 and Pd2": "6 O at 1.98 to 2.01 Å [PdO₆ octahedron, angles 83 to 101°]", "O1": "2 Pd at 1.99 and 2.01 Å (133° apart) and 2 La at 2.63 Å", "O2 and O5": "1 Pd at 1.98 to 2.00 Å and 3 La at 2.38 to 2.47 Å", "O3": "1 Pd at 2.01 Å and 4 La (1 at 2.37, 1 at 2.57 and 2 at 2.91 Å)", "O4": "1 Pd at 2.01 Å and 4 La at 2.53 to 2.83 Å"}, "shortest_distances_of_other_pairs_Å": {"La–Pd": 3.19, "Pd–Pd": 3.67, "La–La": 3.74}, "lowest_mixture_of_other_formulas": [{"formula": "La2Pd2O7", "space_group": "Fd-3m", "share_of_atoms": 0.5, "formation_energy_eV_per_atom": -2.019, "structure_is_from": "Alexandria"}, {"formula": "La2O2(O2)", "space_group": "C2/m", "share_of_atoms": 0.364, "formation_energy_eV_per_atom": -3.141, "structure_is_by_analogy": true}, {"formula": "La2Pd2O5", "space_group": "P4_2/m", "share_of_atoms": 0.136, "formation_energy_eV_per_atom": -2.401, "structure_is_from": "the Materials Project"}], "energy_above_that_mixture_meV_per_atom": 10}, "notes_on_the_results": {"notes": ["Through its 9 O, La1 shares faces with 3 La and 3 Pd, edges with 3 La, and corners with 9 La. Through its 9 O, La2 shares faces with 2 La, edges with 5 La and 5 Pd, and corners with 3 La and 1 Pd. Through its 8 O, La3 shares faces with 4 La and 1 Pd, edges with 1 La and 1 Pd, and corners with 7 La and 3 Pd. Through its 6 O, Pd1 shares edges with 6 La, and corners with 3 La and 3 Pd (Pd–O–Pd 133°). Through its 6 O, Pd2 shares faces with 3 La, edges with 4 La, and corners with 3 La and 1 Pd (Pd–O–Pd 133°).", "The relaxed crystal is itself among the listed phases, one built by analogy with a form of La₈Ru₄O₂₁.", "Its Fermi level lies about 0.1 eV below a gap of about 1.7 eV, with 4 holes between them for every 66 atoms."]}, "run_times": {"relaxation_and_ground_state": ["The learned potential PET-MAD, first guess at the structure, which DFT may not use (66 atoms): 15 s on 4 vCPUs (Intel Xeon).", "r²SCAN single point, 12 runs: from 27 s to 2.8 min (both of those: 66 atoms, 48 k-points, spin-polarised, light settings) on 16 vCPUs, summing to 15 min.", "r²SCAN relaxation (66 atoms, 4×4×4 k-mesh, spin-polarised, 6 steps): 2.8 min on 16 vCPUs (Intel Xeon).", "r²SCAN single point with band energies, 2 runs (66 atoms, 5×5×5 k-mesh, spin-polarised): 3.8 min (bands at 18 k-points) and 7.6 min (bands at 52 k-points) on 16 vCPUs (Intel Xeon).", "Together these used 7.7 vCPU-hours."]}}